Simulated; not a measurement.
{"formula": "CaRu2CP", "space_group": "Cmcm", "property": "plasma frequency and Fermi velocity", "method": {"name": "r²SCAN", "program": "The DFT code and BoltzTraP2 26.3.1", "known_error": "In our tests on 28 metals, its plasma frequencies missed the measured ones by 13% in the median and were mostly too high, most of all in the magnets Fe and FeSn, at 1.7 and 2.6 times the measured."}, "notes": ["BoltzTraP2 interpolated the bands from 605 irreducible k-points. The sums over the Fermi surface are at 300 K, without spin–orbit coupling. The plasma frequency is Drude's, unscreened. All electrons are taken to have one mean free path λ, which isn't calculated. Correlations that make electrons heavier are left out."], "values": {"plasma_frequency_eV": 3.39, "rms_fermi_velocity_1e5_m_per_s": 3.98, "resistivity_times_mean_free_path_1e-16_ohm_m2": 18.3, "lowest_plasma_frequency_eV": 3.23, "highest_plasma_frequency_eV": 3.69, "resistivity_times_mean_free_path_along_best_axis_1e-16_ohm_m2": 15.9, "resistivity_times_mean_free_path_along_worst_axis_1e-16_ohm_m2": 20.0}, "structure": {"cell": {"a": 3.81, "b": 10.883, "c": 7.071}, "sites": [["Ca", "4c", 0, 0.457, 0.25], ["Ru", "8f", 0, 0.1656, 0.0532], ["C", "4a", 0, 0, 0], ["P", "4c", 0, 0.7315, 0.25]], "relaxed_in": "r²SCAN", "starting_structure": "a calculated one, made by putting other elements into a structure from the Materials Project or the Crystallography Open Database and relaxing it with the learned potential PET-OMat"}, "ground_state": {"method": "r²SCAN", "program": "dft", "energy_above_hull_meV_per_atom": 28, "magnetic_order": "none"}, "notes_on_the_results": {"notes": ["The plasma frequency is 3.69 eV along a, 3.24 along b and 3.23 along c, with a root mean square of 3.39. On their own k-mesh, these sums have 0.41 states per eV and atom at the Fermi level.", "The resistivity times λ is 15.9 × 10⁻¹⁶ Ω m² along a, 19.6 along c and 20.0 along b, with a harmonic mean of 18.3."]}, "run_times": {"this_property": ["r²SCAN single point with band energies, 5 runs (10 atoms, 288 k-points): from 8 s (bands at 102 k-points) to 19 s (bands at 320 k-points) on 16 vCPUs, summing to 62 s.", "BoltzTraP2, band interpolation and Boltzmann transport, 3 runs (10 atoms, 5 bands): from 6 s (102 irreducible k-points) to 7 s (605 irreducible k-points) on 4 vCPUs (Intel Xeon), summing to 19 s.", "Together these used 18 vCPU-minutes."]}}